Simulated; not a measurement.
{"material": "amorphous Y₀.₈Si₀.₂O₁.₆ on GaN", "family": "amorphous insulators on GaN and silicon carbide", "design": {"channel": "GaN", "host": "Y", "guest": "Si", "share": 0.2, "nitrogen": 0}, "what": "one periodic stack of amorphous Y₀.₈Si₀.₂O₁.₆ and GaN(0001), with two interfaces", "formula": "Ga120Y32H18N120O73Si8", "method": "Quenched from the melt with the learned potential PET-MAD, and partly relaxed in r²SCAN with the channel's inner planes held. The barriers use this stack's line-up, HSE06 edges for the channel, and dielectric-dependent PBE0 edges for the vibrating glass. The channel is two mirrored halves, whose backs are capped with hydrogen and face each other across a gap.", "check_against_measurements": {"summary": "Barriers for holes were compared with 18 photoemission values from three groups, mostly of simple oxides on GaN. A change of insulator within one group's values was 0.63 eV off, against 1.03 eV for predicting no change, but among the metal oxides alone it was hardly better than predicting no change. Barriers for electrons failed the same check (1.6 eV off, no better than no change), and oxynitrides, the interface's own dipole and the other properties are unchecked.", "properties": {"barrier for holes": {"bar": "missed, with an error in a change of 0.63 eV, where 0.5 was allowed and predicting no change gives 1.03", "least_change_taken_as_resolved": "0.65 eV"}}, "failed": {"barrier for electrons": "an error in a change of 1.63 eV, against a bar of 0.50 and 1.60 for predicting no change"}}, "known_limit": "Against 12 measured cases on GaN and SiC, ten of this method's conduction edges were within about 0.8 eV, as often high as low. MgO's was about 3 eV too low, and that of an oxide of Al and Ti 1.5 eV too high. So a change in the barrier for electrons between insulators was no better than predicting none.", "caveats": ["By our own rule, a cell is partly crystallised if its cations' strongest Bragg peak is over half a perfect crystal's. Glassy ones have 0.15 to 0.4 of it, and some lie between.", "The hybrid's gaps of these glasses can miss those of real films by about 2 eV either way. Silica's is 9.9 eV against a measured 8.9 (Afanas'ev and Stesmans, 2000), and MgO's barriers on GaN are 2.3 eV for holes and 0.1 for electrons, against a measured 1.2 and 2.8 (Supardan and colleagues, 2019)."], "quench_ps": 13.8, "partly_crystallised": false, "strongest_bragg_peak_of_the_cations": 0.318, "barriers_ev": {"electrons": 2.187, "holes": 0.929}, "r2scan_gap_at_one_k_point_ev": 2.414, "largest_force_left_ev_angstrom": 0.045, "structure_from_learned_potential": {"lattice_angstrom": [[9.567, 5.524, 0.0], [-9.567, 5.524, 0.0], [0.0, 0.0, 46.252]], "sites_fractional": [["Ga", 1.0, 0.5114, 0.6064], ["Ga", 0.1732, 0.8361, 0.6048], ["Ga", 0.9932, 0.9943, 0.6086], ["Ga", 0.1611, 0.3336, 0.6083], ["Ga", 0.332, 0.6666, 0.6069], ["Ga", 0.3355, 0.1677, 0.6064], ["Ga", 0.4962, 0.4957, 0.603], ["Ga", 0.6622, 0.8273, 0.6061], ["Ga", 0.4997, 0.9993, 0.608], ["Ga", 0.6669, 0.333, 0.6073], ["Ga", 0.8285, 0.6625, 0.6038], ["Ga", 0.8313, 0.1633, 0.6077], ["N", 0.1695, 0.6686, 0.5916], ["N", 0.3369, 0.0032, 0.5922], ["N", 0.162, 0.1643, 0.5945], ["N", 0.3284, 0.4986, 0.5931], ["N", 0.4993, 0.8317, 0.5931], ["N", 0.5008, 0.3315, 0.5917], ["N", 0.6637, 0.6656, 0.5909], ["N", 0.8293, 0.9956, 0.5935], ["N", 0.6653, 0.164, 0.5937], ["N", 0.8296, 0.4984, 0.5914], ["N", 0.0008, 0.8318, 0.5937], ["N", 0.9957, 0.3364, 0.5941], ["Ga", 0.1669, 0.6665, 0.55], ["Ga", 0.3347, 0.001, 0.5503], ["Ga", 0.166, 0.1664, 0.5515], ["Ga", 0.3318, 0.4997, 0.5505], ["Ga", 0.4998, 0.8333, 0.5507], ["Ga", 0.5005, 0.3324, 0.55], ["Ga", 0.6665, 0.667, 0.5494], ["Ga", 0.8331, 0.9997, 0.5509], ["Ga", 0.6663, 0.1661, 0.5512], ["Ga", 0.8326, 0.4991, 0.5499], ["Ga", 0.0005, 0.8339, 0.5507], ["Ga", 0.9994, 0.3337, 0.5513], ["N", 0.0, 0.5, 0.5366], ["N", 0.1667, 0.8333, 0.5366], ["N", 0.0, 0.0, 0.5366], ["N", 0.1667, 0.3333, 0.5366], ["N", 0.3333, 0.6667, 0.5366], ["N", 0.3333, 0.1667, 0.5366], ["N", 0.5, 0.5, 0.5366], ["N", 0.6667, 0.8333, 0.5366], ["N", 0.5, 0.0, 0.5366], ["N", 0.6667, 0.3333, 0.5366], ["N", 0.8333, 0.6667, 0.5366], ["N", 0.8333, 0.1667, 0.5366], ["Ga", 0.0, 0.5, 0.4943], ["Ga", 0.1667, 0.8333, 0.4943], ["Ga", 0.0, 0.0, 0.4943], ["Ga", 0.1667, 0.3333, 0.4943], ["Ga", 0.3333, 0.6667, 0.4943], ["Ga", 0.3333, 0.1667, 0.4943], ["Ga", 0.5, 0.5, 0.4943], ["Ga", 0.6667, 0.8333, 0.4943], ["Ga", 0.5, 0.0, 0.4943], ["Ga", 0.6667, 0.3333, 0.4943], ["Ga", 0.8333, 0.6667, 0.4943], ["Ga", 0.8333, 0.1667, 0.4943], ["N", 0.1667, 0.6667, 0.4805], ["N", 0.3333, 1.0, 0.4805], ["N", 0.1667, 0.1667, 0.4805], ["N", 0.3333, 0.5, 0.4805], ["N", 0.5, 0.8333, 0.4805], ["N", 0.5, 0.3333, 0.4805], ["N", 0.6667, 0.6667, 0.4805], ["N", 0.8333, 1.0, 0.4805], ["N", 0.6667, 0.1667, 0.4805], ["N", 0.8333, 0.5, 0.4805], ["N", 0.0, 0.8333, 0.4805], ["N", 1.0, 0.3333, 0.4805], ["Ga", 0.1667, 0.6667, 0.4382], ["Ga", 0.3333, 1.0, 0.4382], ["Ga", 0.1667, 0.1667, 0.4382], ["Ga", 0.3333, 0.5, 0.4382], ["Ga", 0.5, 0.8333, 0.4382], ["Ga", 0.5, 0.3333, 0.4382], ["Ga", 0.6667, 0.6667, 0.4382], ["Ga", 0.8333, 1.0, 0.4382], ["Ga", 0.6667, 0.1667, 0.4382], ["Ga", 0.8333, 0.5, 0.4382], ["Ga", 0.0, 0.8333, 0.4382], ["Ga", 1.0, 0.3333, 0.4382], ["N", 0.0, 0.5, 0.4243], ["N", 0.1667, 0.8333, 0.4243], ["N", 0.0, 0.0, 0.4243], ["N", 0.1667, 0.3333, 0.4243], ["N", 0.3333, 0.6667, 0.4243], ["N", 0.3333, 0.1667, 0.4243], ["N", 0.5, 0.5, 0.4243], ["N", 0.6667, 0.8333, 0.4243], ["N", 0.5, 0.0, 0.4243], ["N", 0.6667, 0.3333, 0.4243], ["N", 0.8333, 0.6667, 0.4243], ["N", 0.8333, 0.1667, 0.4243], ["Ga", 0.0, 0.5, 0.382], ["Ga", 0.1667, 0.8333, 0.382], ["Ga", 0.0, 0.0, 0.382], ["Ga", 0.1667, 0.3333, 0.382], ["Ga", 0.3333, 0.6667, 0.382], ["Ga", 0.3333, 0.1667, 0.382], ["Ga", 0.5, 0.5, 0.382], ["Ga", 0.6667, 0.8333, 0.382], ["Ga", 0.5, 0.0, 0.382], ["Ga", 0.6667, 0.3333, 0.382], ["Ga", 0.8333, 0.6667, 0.382], ["Ga", 0.8333, 0.1667, 0.382], ["N", 0.1667, 0.6667, 0.3682], ["N", 0.3333, 1.0, 0.3682], ["N", 0.1667, 0.1667, 0.3682], ["N", 0.3333, 0.5, 0.3682], ["N", 0.5, 0.8333, 0.3682], ["N", 0.5, 0.3333, 0.3682], ["N", 0.6667, 0.6667, 0.3682], ["N", 0.8333, 1.0, 0.3682], ["N", 0.6667, 0.1667, 0.3682], ["N", 0.8333, 0.5, 0.3682], ["N", 0.0, 0.8333, 0.3682], ["N", 1.0, 0.3333, 0.3682], ["H", 0.3333, 1.0, 0.3461], ["H", 0.1667, 0.1667, 0.3461], ["H", 0.3333, 0.5, 0.3461], ["H", 0.5, 0.8333, 0.3461], ["H", 0.6667, 0.6667, 0.3461], ["H", 0.6667, 0.1667, 0.3461], ["H", 0.8333, 0.5, 0.3461], ["H", 0.0, 0.8333, 0.3461], ["H", 1.0, 0.3333, 0.3461], ["Ga", 0.0102, 0.5051, 0.9999], ["Ga", 0.1731, 0.8376, 0.9981], ["Ga", 0.0003, 0.9966, 0.9968], ["Ga", 0.1702, 0.3374, 0.9967], ["Ga", 0.3373, 0.6707, 0.002], ["Ga", 0.3358, 0.1717, 0.9985], ["Ga", 0.5047, 0.5078, 0.0033], ["Ga", 0.6733, 0.8362, 0.9987], ["Ga", 0.5044, 0.0044, 0.0082], ["Ga", 0.6648, 0.3337, 0.0032], ["Ga", 0.8394, 0.6628, 0.9962], ["Ga", 0.8401, 0.1748, 0.001], ["N", 0.1733, 0.6735, 0.0141], ["N", 0.3375, 0.0061, 0.0138], ["N", 0.1654, 0.1669, 0.012], ["N", 0.3342, 0.5023, 0.0143], ["N", 0.507, 0.8371, 0.0142], ["N", 0.4985, 0.3375, 0.015], ["N", 0.6773, 0.6731, 0.0134], ["N", 0.8363, 0.0023, 0.0123], ["N", 0.6706, 0.1689, 0.0159], ["N", 0.8385, 0.4993, 0.0138], ["N", 0.0032, 0.8329, 0.0122], ["N", 0.0082, 0.3384, 0.0142], ["Ga", 0.1669, 0.6677, 0.0562], ["Ga", 0.3313, 0.0006, 0.0567], ["Ga", 0.1657, 0.1668, 0.0547], ["Ga", 0.332, 0.4987, 0.0563], ["Ga", 0.5013, 0.8322, 0.0572], ["Ga", 0.4989, 0.3332, 0.0568], ["Ga", 0.6697, 0.6682, 0.0559], ["Ga", 0.8344, 0.0, 0.0553], ["Ga", 0.669, 0.1685, 0.0579], ["Ga", 0.8351, 0.5014, 0.0558], ["Ga", 0.9999, 0.8332, 0.0548], ["Ga", 0.0023, 0.3348, 0.0559], ["N", 0.0, 0.5, 0.07], ["N", 0.1667, 0.8333, 0.07], ["N", 0.0, 0.0, 0.07], ["N", 0.1667, 0.3333, 0.07], ["N", 0.3333, 0.6667, 0.07], ["N", 0.3333, 0.1667, 0.07], ["N", 0.5, 0.5, 0.07], ["N", 0.6667, 0.8333, 0.07], ["N", 0.5, 0.0, 0.07], ["N", 0.6667, 0.3333, 0.07], ["N", 0.8333, 0.6667, 0.07], ["N", 0.8333, 0.1667, 0.07], ["Ga", 0.0, 0.5, 0.1123], ["Ga", 0.1667, 0.8333, 0.1123], ["Ga", 0.0, 0.0, 0.1123], ["Ga", 0.1667, 0.3333, 0.1123], ["Ga", 0.3333, 0.6667, 0.1123], ["Ga", 0.3333, 0.1667, 0.1123], ["Ga", 0.5, 0.5, 0.1123], ["Ga", 0.6667, 0.8333, 0.1123], ["Ga", 0.5, 0.0, 0.1123], ["Ga", 0.6667, 0.3333, 0.1123], ["Ga", 0.8333, 0.6667, 0.1123], ["Ga", 0.8333, 0.1667, 0.1123], ["N", 0.1667, 0.6667, 0.1261], ["N", 0.3333, 1.0, 0.1261], ["N", 0.1667, 0.1667, 0.1261], ["N", 0.3333, 0.5, 0.1261], ["N", 0.5, 0.8333, 0.1261], ["N", 0.5, 0.3333, 0.1261], ["N", 0.6667, 0.6667, 0.1261], ["N", 0.8333, 1.0, 0.1261], ["N", 0.6667, 0.1667, 0.1261], ["N", 0.8333, 0.5, 0.1261], ["N", 0.0, 0.8333, 0.1261], ["N", 1.0, 0.3333, 0.1261], ["Ga", 0.1667, 0.6667, 0.1685], ["Ga", 0.3333, 1.0, 0.1685], ["Ga", 0.1667, 0.1667, 0.1685], ["Ga", 0.3333, 0.5, 0.1685], ["Ga", 0.5, 0.8333, 0.1685], ["Ga", 0.5, 0.3333, 0.1685], ["Ga", 0.6667, 0.6667, 0.1685], ["Ga", 0.8333, 1.0, 0.1685], ["Ga", 0.6667, 0.1667, 0.1685], ["Ga", 0.8333, 0.5, 0.1685], ["Ga", 0.0, 0.8333, 0.1685], ["Ga", 1.0, 0.3333, 0.1685], ["N", 0.0, 0.5, 0.1823], ["N", 0.1667, 0.8333, 0.1823], ["N", 0.0, 0.0, 0.1823], ["N", 0.1667, 0.3333, 0.1823], ["N", 0.3333, 0.6667, 0.1823], ["N", 0.3333, 0.1667, 0.1823], ["N", 0.5, 0.5, 0.1823], ["N", 0.6667, 0.8333, 0.1823], ["N", 0.5, 0.0, 0.1823], ["N", 0.6667, 0.3333, 0.1823], ["N", 0.8333, 0.6667, 0.1823], ["N", 0.8333, 0.1667, 0.1823], ["Ga", 0.0, 0.5, 0.2246], ["Ga", 0.1667, 0.8333, 0.2246], ["Ga", 0.0, 0.0, 0.2246], ["Ga", 0.1667, 0.3333, 0.2246], ["Ga", 0.3333, 0.6667, 0.2246], ["Ga", 0.3333, 0.1667, 0.2246], ["Ga", 0.5, 0.5, 0.2246], ["Ga", 0.6667, 0.8333, 0.2246], ["Ga", 0.5, 0.0, 0.2246], ["Ga", 0.6667, 0.3333, 0.2246], ["Ga", 0.8333, 0.6667, 0.2246], ["Ga", 0.8333, 0.1667, 0.2246], ["N", 0.1667, 0.6667, 0.2385], ["N", 0.3333, 1.0, 0.2385], ["N", 0.1667, 0.1667, 0.2385], ["N", 0.3333, 0.5, 0.2385], ["N", 0.5, 0.8333, 0.2385], ["N", 0.5, 0.3333, 0.2385], ["N", 0.6667, 0.6667, 0.2385], ["N", 0.8333, 1.0, 0.2385], ["N", 0.6667, 0.1667, 0.2385], ["N", 0.8333, 0.5, 0.2385], ["N", 0.0, 0.8333, 0.2385], ["N", 1.0, 0.3333, 0.2385], ["H", 0.3333, 1.0, 0.2605], ["H", 0.1667, 0.1667, 0.2605], ["H", 0.3333, 0.5, 0.2605], ["H", 0.5, 0.8333, 0.2605], ["H", 0.6667, 0.6667, 0.2605], ["H", 0.6667, 0.1667, 0.2605], ["H", 0.8333, 0.5, 0.2605], ["H", 0.0, 0.8333, 0.2605], ["H", 1.0, 0.3333, 0.2605], ["O", 0.3704, 0.1094, 0.8237], ["O", 0.4474, 0.6178, 0.9156], ["Si", 0.5126, 0.2662, 0.8241], ["Y", 0.7809, 0.9753, 0.6765], ["O", 0.5164, 0.5082, 0.6427], ["Y", 0.6222, 0.9459, 0.7615], ["O", 0.1827, 0.3525, 0.9568], ["O", 0.8618, 0.8756, 0.7092], ["O", 0.2493, 0.2744, 0.8465], ["O", 0.7642, 0.3221, 0.7073], ["O", 0.055, 0.6546, 0.8135], ["Y", 0.5612, 0.3079, 0.7623], ["O", 0.166, 0.4759, 0.8827], ["O", 0.847, 0.1008, 0.7778], ["O", 0.0523, 0.9134, 0.7516], ["O", 0.8349, 0.2011, 0.9627], ["O", 0.9747, 0.9785, 0.6487], ["O", 0.801, 0.6655, 0.6439], ["O", 0.5726, 0.5935, 0.8551], ["Y", 0.2997, 0.1318, 0.8718], ["O", 0.4819, 0.3703, 0.8045], ["O", 0.8518, 0.6363, 0.9574], ["O", 0.5849, 0.0355, 0.9215], ["O", 0.983, 0.1253, 0.9004], ["O", 0.3121, 0.7532, 0.8365], ["Si", 0.0234, 0.9647, 0.7208], ["O", 0.8934, 0.4393, 0.8565], ["Y", 0.212, 0.1681, 0.8043], ["Y", 0.1066, 0.6474, 0.8642], ["Y", 0.7468, 0.5445, 0.8692], ["O", 0.6137, 0.886, 0.8079], ["O", 0.201, 0.7237, 0.9084], ["O", 0.4236, 0.0241, 0.8757], ["Si", 0.3356, 0.8339, 0.6602], ["Y", 0.9602, 0.5061, 0.7341], ["O", 0.4794, 0.9612, 0.6472], ["O", 0.3096, 0.5283, 0.7295], ["O", 0.1274, 0.2706, 0.776], ["Y", 0.5966, 0.6127, 0.8081], ["Y", 0.5101, 0.3704, 0.938], ["O", 0.6281, 0.1515, 0.7514], ["O", 0.6769, 0.3979, 0.9081], ["Y", 0.9603, 0.7823, 0.7943], ["Y", 0.2563, 0.2992, 0.737], ["O", 0.6526, 0.7878, 0.6484], ["Y", 0.1669, 0.1551, 0.6685], ["Si", 0.9791, 0.2546, 0.7858], ["O", 0.2008, 0.8554, 0.9594], ["O", 0.4088, 0.6069, 0.7822], ["Y", 0.3542, 0.9328, 0.9216], ["Y", 0.2569, 0.5068, 0.6817], ["Y", 0.9761, 0.2796, 0.8705], ["Y", 0.7453, 0.6623, 0.7334], ["Y", 0.3661, 0.4695, 0.8735], ["Y", 0.8226, 0.0086, 0.8227], ["Y", 0.5179, 0.3315, 0.675], ["Y", 0.2649, 0.9056, 0.7352], ["Y", 0.6457, 0.192, 0.8847], ["O", 0.3069, 0.8163, 0.6944], ["Y", 0.8588, 0.4469, 0.8095], ["O", 0.0364, 0.5173, 0.9602], ["Si", 0.4512, 0.6006, 0.7485], ["O", 0.6471, 0.8204, 0.9567], ["O", 0.6335, 0.2545, 0.8066], ["O", 0.2036, 0.8428, 0.6448], ["O", 0.5732, 0.7498, 0.7368], ["O", 0.4966, 0.1688, 0.7076], ["O", 0.0555, 0.444, 0.6979], ["O", 0.1298, 0.9467, 0.6981], ["O", 0.1919, 0.0002, 0.9087], ["O", 0.7651, 0.7547, 0.7786], ["O", 0.9741, 0.3918, 0.7751], ["Si", 0.5052, 0.6734, 0.9478], ["O", 0.6371, 0.3148, 0.9647], ["O", 0.9106, 0.6395, 0.708], ["O", 0.6712, 0.0425, 0.7064], ["O", 0.8321, 0.1518, 0.6478], ["O", 0.985, 0.981, 0.9566], ["O", 0.1551, 0.3363, 0.648], ["O", 0.5504, 0.3078, 0.8575], ["O", 0.7837, 0.5934, 0.8221], ["O", 0.3989, 0.8912, 0.7729], ["O", 0.0675, 0.1281, 0.7149], ["O", 0.3499, 0.3054, 0.9032], ["Y", 0.8273, 0.394, 0.9413], ["O", 0.3248, 0.6844, 0.6477], ["Y", 0.9997, 0.7471, 0.6698], ["Y", 0.4808, 0.9577, 0.8315], ["O", 0.7809, 0.4988, 0.7616], ["O", 0.0162, 0.9776, 0.8171], ["O", 0.3273, 0.339, 0.6923], ["O", 0.5133, 0.4893, 0.7479], ["O", 0.8463, 0.2673, 0.9071], ["Y", 0.0189, 0.7961, 0.9299], ["Si", 0.6524, 0.6413, 0.6571], ["Si", 0.6395, 0.1657, 0.7162], ["O", 0.5173, 0.5449, 0.9631], ["O", 0.6355, 0.5886, 0.6898], ["O", 0.1335, 0.7016, 0.7531], ["O", 0.3727, 0.6844, 0.962], ["O", 0.9924, 0.5545, 0.6446], ["O", 0.3501, 0.1838, 0.6459], ["Y", 0.8804, 0.3559, 0.667], ["O", 0.3265, 0.1762, 0.7602], ["Y", 0.1513, 0.1612, 0.9325], ["O", 0.7171, 0.084, 0.8542], ["Y", 0.2008, 0.5433, 0.9308], ["Y", 0.7914, 0.0568, 0.9295], ["Y", 0.2494, 0.6823, 0.7902], ["O", 0.68, 0.3374, 0.6467], ["O", 0.3396, 0.187, 0.9592], ["O", 0.9485, 0.6969, 0.8866], ["O", 0.972, 0.2489, 0.8215]]}, "structure_after_r2scan": {"lattice_angstrom": [[9.567, 5.524, 0.0], [-9.567, 5.524, 0.0], [0.0, 0.0, 46.252]], "sites_fractional": [["Ga", 0.999, 0.5099, 0.606], ["Ga", 0.1715, 0.8346, 0.6055], ["Ga", 0.9912, 0.993, 0.6081], ["Ga", 0.1603, 0.3331, 0.6083], ["Ga", 0.331, 0.6669, 0.6078], ["Ga", 0.3343, 0.1662, 0.6061], ["Ga", 0.4952, 0.4958, 0.6026], ["Ga", 0.6613, 0.827, 0.6061], ["Ga", 0.4978, 0.9981, 0.6084], ["Ga", 0.6671, 0.3327, 0.6077], ["Ga", 0.8276, 0.6617, 0.6043], ["Ga", 0.8301, 0.1625, 0.6079], ["N", 0.1693, 0.6684, 0.5918], ["N", 0.3351, 0.0012, 0.5922], ["N", 0.1612, 0.1638, 0.5943], ["N", 0.3275, 0.4992, 0.5932], ["N", 0.4981, 0.831, 0.5934], ["N", 0.5003, 0.3312, 0.5919], ["N", 0.6636, 0.6658, 0.591], ["N", 0.8275, 0.9951, 0.5933], ["N", 0.6638, 0.1631, 0.5939], ["N", 0.8284, 0.4982, 0.5913], ["N", 0.9996, 0.8304, 0.5937], ["N", 0.9947, 0.3352, 0.594], ["Ga", 0.1672, 0.6667, 0.5502], ["Ga", 0.3343, 0.0005, 0.5505], ["Ga", 0.1658, 0.1665, 0.5515], ["Ga", 0.3313, 0.5001, 0.5507], ["Ga", 0.4996, 0.8332, 0.551], ["Ga", 0.5007, 0.3323, 0.5501], ["Ga", 0.6668, 0.6673, 0.5494], ["Ga", 0.8326, 0.9997, 0.5508], ["Ga", 0.6661, 0.166, 0.5514], ["Ga", 0.8323, 0.4991, 0.55], ["Ga", 0.0005, 0.8335, 0.5508], ["Ga", 0.9991, 0.3336, 0.5514], ["N", 0.0, 0.5, 0.5366], ["N", 0.1667, 0.8333, 0.5366], ["N", 0.0, 0.0, 0.5366], ["N", 0.1667, 0.3333, 0.5366], ["N", 0.3333, 0.6667, 0.5366], ["N", 0.3333, 0.1667, 0.5366], ["N", 0.5, 0.5, 0.5366], ["N", 0.6667, 0.8333, 0.5366], ["N", 0.5, 0.0, 0.5366], ["N", 0.6667, 0.3333, 0.5366], ["N", 0.8333, 0.6667, 0.5366], ["N", 0.8333, 0.1667, 0.5366], ["Ga", 0.0, 0.5, 0.4943], ["Ga", 0.1667, 0.8333, 0.4943], ["Ga", 0.0, 0.0, 0.4943], ["Ga", 0.1667, 0.3333, 0.4943], ["Ga", 0.3333, 0.6667, 0.4943], ["Ga", 0.3333, 0.1667, 0.4943], ["Ga", 0.5, 0.5, 0.4943], ["Ga", 0.6667, 0.8333, 0.4943], ["Ga", 0.5, 0.0, 0.4943], ["Ga", 0.6667, 0.3333, 0.4943], ["Ga", 0.8333, 0.6667, 0.4943], ["Ga", 0.8333, 0.1667, 0.4943], ["N", 0.1667, 0.6667, 0.4805], ["N", 0.3333, 1.0, 0.4805], ["N", 0.1667, 0.1667, 0.4805], ["N", 0.3333, 0.5, 0.4805], ["N", 0.5, 0.8333, 0.4805], ["N", 0.5, 0.3333, 0.4805], ["N", 0.6667, 0.6667, 0.4805], ["N", 0.8333, 1.0, 0.4805], ["N", 0.6667, 0.1667, 0.4805], ["N", 0.8333, 0.5, 0.4805], ["N", 0.0, 0.8333, 0.4805], ["N", 1.0, 0.3333, 0.4805], ["Ga", 0.1667, 0.6667, 0.4382], ["Ga", 0.3333, 1.0, 0.4382], ["Ga", 0.1667, 0.1667, 0.4382], ["Ga", 0.3333, 0.5, 0.4382], ["Ga", 0.5, 0.8333, 0.4382], ["Ga", 0.5, 0.3333, 0.4382], ["Ga", 0.6667, 0.6667, 0.4382], ["Ga", 0.8333, 1.0, 0.4382], ["Ga", 0.6667, 0.1667, 0.4382], ["Ga", 0.8333, 0.5, 0.4382], ["Ga", 0.0, 0.8333, 0.4382], ["Ga", 1.0, 0.3333, 0.4382], ["N", 0.0, 0.5, 0.4243], ["N", 0.1667, 0.8333, 0.4243], ["N", 0.0, 0.0, 0.4243], ["N", 0.1667, 0.3333, 0.4243], ["N", 0.3333, 0.6667, 0.4243], ["N", 0.3333, 0.1667, 0.4243], ["N", 0.5, 0.5, 0.4243], ["N", 0.6667, 0.8333, 0.4243], ["N", 0.5, 0.0, 0.4243], ["N", 0.6667, 0.3333, 0.4243], ["N", 0.8333, 0.6667, 0.4243], ["N", 0.8333, 0.1667, 0.4243], ["Ga", 0.0, 0.5, 0.382], ["Ga", 0.1667, 0.8333, 0.382], ["Ga", 0.0, 0.0, 0.382], ["Ga", 0.1667, 0.3333, 0.382], ["Ga", 0.3333, 0.6667, 0.382], ["Ga", 0.3333, 0.1667, 0.382], ["Ga", 0.5, 0.5, 0.382], ["Ga", 0.6667, 0.8333, 0.382], ["Ga", 0.5, 0.0, 0.382], ["Ga", 0.6667, 0.3333, 0.382], ["Ga", 0.8333, 0.6667, 0.382], ["Ga", 0.8333, 0.1667, 0.382], ["N", 0.1667, 0.6667, 0.3682], ["N", 0.3333, 1.0, 0.3682], ["N", 0.1667, 0.1667, 0.3682], ["N", 0.3333, 0.5, 0.3682], ["N", 0.5, 0.8333, 0.3682], ["N", 0.5, 0.3333, 0.3682], ["N", 0.6667, 0.6667, 0.3682], ["N", 0.8333, 1.0, 0.3682], ["N", 0.6667, 0.1667, 0.3682], ["N", 0.8333, 0.5, 0.3682], ["N", 0.0, 0.8333, 0.3682], ["N", 1.0, 0.3333, 0.3682], ["H", 0.3333, 1.0, 0.3461], ["H", 0.1667, 0.1667, 0.3461], ["H", 0.3333, 0.5, 0.3461], ["H", 0.5, 0.8333, 0.3461], ["H", 0.6667, 0.6667, 0.3461], ["H", 0.6667, 0.1667, 0.3461], ["H", 0.8333, 0.5, 0.3461], ["H", 0.0, 0.8333, 0.3461], ["H", 1.0, 0.3333, 0.3461], ["Ga", 0.0065, 0.5032, 0.9986], ["Ga", 0.1739, 0.8367, 0.9975], ["Ga", 0.997, 0.9967, 0.9979], ["Ga", 0.1684, 0.3333, 0.9968], ["Ga", 0.3348, 0.6677, 0.0013], ["Ga", 0.3357, 0.1702, 0.9995], ["Ga", 0.5037, 0.5051, 0.0031], ["Ga", 0.6707, 0.8329, 0.9985], ["Ga", 0.5038, 0.0038, 0.0073], ["Ga", 0.6663, 0.334, 0.0033], ["Ga", 0.8397, 0.6647, 0.9959], ["Ga", 0.8374, 0.17, 0.0011], ["N", 0.1706, 0.6697, 0.0135], ["N", 0.3366, 0.0039, 0.0141], ["N", 0.1653, 0.1658, 0.0127], ["N", 0.3332, 0.5003, 0.0141], ["N", 0.5044, 0.835, 0.0136], ["N", 0.4994, 0.3367, 0.0152], ["N", 0.6756, 0.6713, 0.0133], ["N", 0.8317, 0.9986, 0.0133], ["N", 0.6699, 0.1681, 0.016], ["N", 0.8387, 0.5007, 0.0136], ["N", 0.0046, 0.8336, 0.0121], ["N", 0.006, 0.3368, 0.0135], ["Ga", 0.1662, 0.6669, 0.0557], ["Ga", 0.3313, 0.0002, 0.0566], ["Ga", 0.1656, 0.1667, 0.055], ["Ga", 0.3318, 0.4985, 0.0561], ["Ga", 0.501, 0.832, 0.0567], ["Ga", 0.4991, 0.3333, 0.0568], ["Ga", 0.6697, 0.6681, 0.0556], ["Ga", 0.8335, 0.9994, 0.0556], ["Ga", 0.6687, 0.1681, 0.0577], ["Ga", 0.8355, 0.5018, 0.0556], ["Ga", 0.0002, 0.8332, 0.0545], ["Ga", 0.002, 0.3349, 0.0555], ["N", 0.0, 0.5, 0.07], ["N", 0.1667, 0.8333, 0.07], ["N", 0.0, 0.0, 0.07], ["N", 0.1667, 0.3333, 0.07], ["N", 0.3333, 0.6667, 0.07], ["N", 0.3333, 0.1667, 0.07], ["N", 0.5, 0.5, 0.07], ["N", 0.6667, 0.8333, 0.07], ["N", 0.5, 0.0, 0.07], ["N", 0.6667, 0.3333, 0.07], ["N", 0.8333, 0.6667, 0.07], ["N", 0.8333, 0.1667, 0.07], ["Ga", 0.0, 0.5, 0.1123], ["Ga", 0.1667, 0.8333, 0.1123], ["Ga", 0.0, 0.0, 0.1123], ["Ga", 0.1667, 0.3333, 0.1123], ["Ga", 0.3333, 0.6667, 0.1123], ["Ga", 0.3333, 0.1667, 0.1123], ["Ga", 0.5, 0.5, 0.1123], ["Ga", 0.6667, 0.8333, 0.1123], ["Ga", 0.5, 0.0, 0.1123], ["Ga", 0.6667, 0.3333, 0.1123], ["Ga", 0.8333, 0.6667, 0.1123], ["Ga", 0.8333, 0.1667, 0.1123], ["N", 0.1667, 0.6667, 0.1261], ["N", 0.3333, 1.0, 0.1261], ["N", 0.1667, 0.1667, 0.1261], ["N", 0.3333, 0.5, 0.1261], ["N", 0.5, 0.8333, 0.1261], ["N", 0.5, 0.3333, 0.1261], ["N", 0.6667, 0.6667, 0.1261], ["N", 0.8333, 1.0, 0.1261], ["N", 0.6667, 0.1667, 0.1261], ["N", 0.8333, 0.5, 0.1261], ["N", 0.0, 0.8333, 0.1261], ["N", 1.0, 0.3333, 0.1261], ["Ga", 0.1667, 0.6667, 0.1685], ["Ga", 0.3333, 1.0, 0.1685], ["Ga", 0.1667, 0.1667, 0.1685], ["Ga", 0.3333, 0.5, 0.1685], ["Ga", 0.5, 0.8333, 0.1685], ["Ga", 0.5, 0.3333, 0.1685], ["Ga", 0.6667, 0.6667, 0.1685], ["Ga", 0.8333, 1.0, 0.1685], ["Ga", 0.6667, 0.1667, 0.1685], ["Ga", 0.8333, 0.5, 0.1685], ["Ga", 0.0, 0.8333, 0.1685], ["Ga", 1.0, 0.3333, 0.1685], ["N", 0.0, 0.5, 0.1823], ["N", 0.1667, 0.8333, 0.1823], ["N", 0.0, 0.0, 0.1823], ["N", 0.1667, 0.3333, 0.1823], ["N", 0.3333, 0.6667, 0.1823], ["N", 0.3333, 0.1667, 0.1823], ["N", 0.5, 0.5, 0.1823], ["N", 0.6667, 0.8333, 0.1823], ["N", 0.5, 0.0, 0.1823], ["N", 0.6667, 0.3333, 0.1823], ["N", 0.8333, 0.6667, 0.1823], ["N", 0.8333, 0.1667, 0.1823], ["Ga", 0.0, 0.5, 0.2246], ["Ga", 0.1667, 0.8333, 0.2246], ["Ga", 0.0, 0.0, 0.2246], ["Ga", 0.1667, 0.3333, 0.2246], ["Ga", 0.3333, 0.6667, 0.2246], ["Ga", 0.3333, 0.1667, 0.2246], ["Ga", 0.5, 0.5, 0.2246], ["Ga", 0.6667, 0.8333, 0.2246], ["Ga", 0.5, 0.0, 0.2246], ["Ga", 0.6667, 0.3333, 0.2246], ["Ga", 0.8333, 0.6667, 0.2246], ["Ga", 0.8333, 0.1667, 0.2246], ["N", 0.1667, 0.6667, 0.2385], ["N", 0.3333, 1.0, 0.2385], ["N", 0.1667, 0.1667, 0.2385], ["N", 0.3333, 0.5, 0.2385], ["N", 0.5, 0.8333, 0.2385], ["N", 0.5, 0.3333, 0.2385], ["N", 0.6667, 0.6667, 0.2385], ["N", 0.8333, 1.0, 0.2385], ["N", 0.6667, 0.1667, 0.2385], ["N", 0.8333, 0.5, 0.2385], ["N", 0.0, 0.8333, 0.2385], ["N", 1.0, 0.3333, 0.2385], ["H", 0.3333, 1.0, 0.2605], ["H", 0.1667, 0.1667, 0.2605], ["H", 0.3333, 0.5, 0.2605], ["H", 0.5, 0.8333, 0.2605], ["H", 0.6667, 0.6667, 0.2605], ["H", 0.6667, 0.1667, 0.2605], ["H", 0.8333, 0.5, 0.2605], ["H", 0.0, 0.8333, 0.2605], ["H", 1.0, 0.3333, 0.2605], ["O", 0.3416, 0.081, 0.8236], ["O", 0.4424, 0.604, 0.9152], ["Si", 0.4892, 0.2332, 0.8223], ["Y", 0.7819, 0.9747, 0.6765], ["O", 0.513, 0.5093, 0.6421], ["Y", 0.5992, 0.9172, 0.7619], ["O", 0.1766, 0.339, 0.9569], ["O", 0.8461, 0.8544, 0.708], ["O", 0.2268, 0.2467, 0.85], ["O", 0.7996, 0.2841, 0.7113], ["O", 0.0314, 0.617, 0.8141], ["Y", 0.5462, 0.2787, 0.7597], ["O", 0.1567, 0.4512, 0.8827], ["O", 0.8286, 0.0811, 0.7766], ["O", 0.029, 0.8965, 0.7511], ["O", 0.8232, 0.1802, 0.9627], ["O", 0.9688, 0.9776, 0.6478], ["O", 0.7974, 0.6629, 0.6445], ["O", 0.5599, 0.5637, 0.8546], ["Y", 0.3016, 0.1134, 0.873], ["O", 0.4542, 0.3348, 0.8028], ["O", 0.8551, 0.6476, 0.9573], ["O", 0.5905, 0.0184, 0.9194], ["O", 0.9913, 0.0995, 0.9015], ["O", 0.286, 0.7136, 0.835], ["Si", 0.0066, 0.9477, 0.7197], ["O", 0.866, 0.3958, 0.8546], ["Y", 0.1807, 0.1456, 0.8079], ["Y", 0.086, 0.6043, 0.8632], ["Y", 0.7321, 0.5086, 0.868], ["O", 0.5954, 0.8702, 0.8081], ["O", 0.1909, 0.6995, 0.9075], ["O", 0.4247, 0.9991, 0.8732], ["Si", 0.3328, 0.8345, 0.6614], ["Y", 0.9539, 0.4897, 0.7343], ["O", 0.4749, 0.9618, 0.6475], ["O", 0.29, 0.5008, 0.7309], ["O", 0.1127, 0.2336, 0.7721], ["Y", 0.5794, 0.5768, 0.8076], ["Y", 0.5128, 0.3582, 0.9377], ["O", 0.6027, 0.1148, 0.7504], ["O", 0.6679, 0.3622, 0.9068], ["Y", 0.9466, 0.7493, 0.7927], ["Y", 0.2496, 0.271, 0.7358], ["O", 0.6515, 0.7883, 0.6483], ["Y", 0.1601, 0.1467, 0.6673], ["Si", 0.9715, 0.2267, 0.7841], ["O", 0.2117, 0.8458, 0.9592], ["O", 0.3923, 0.5794, 0.7832], ["Y", 0.361, 0.9087, 0.9194], ["Y", 0.2589, 0.5025, 0.682], ["Y", 0.9816, 0.2362, 0.8694], ["Y", 0.7305, 0.6429, 0.7331], ["Y", 0.3581, 0.4495, 0.8746], ["Y", 0.8096, 0.9744, 0.8205], ["Y", 0.5128, 0.3328, 0.6736], ["Y", 0.2488, 0.8994, 0.7381], ["Y", 0.6556, 0.1661, 0.881], ["O", 0.3056, 0.8226, 0.6956], ["Y", 0.8358, 0.4132, 0.8081], ["O", 0.0244, 0.5082, 0.9582], ["Si", 0.4329, 0.5728, 0.7495], ["O", 0.6393, 0.808, 0.9567], ["O", 0.6072, 0.217, 0.8048], ["O", 0.1988, 0.8393, 0.6455], ["O", 0.5535, 0.7222, 0.7377], ["O", 0.5384, 0.2077, 0.7075], ["O", 0.0642, 0.4647, 0.6959], ["O", 0.1164, 0.929, 0.6985], ["O", 0.1971, 0.9782, 0.9096], ["O", 0.7487, 0.7298, 0.7794], ["O", 0.9761, 0.3734, 0.7767], ["Si", 0.4992, 0.66, 0.9475], ["O", 0.6421, 0.3122, 0.965], ["O", 0.8873, 0.606, 0.7069], ["O", 0.6479, 0.012, 0.705], ["O", 0.8303, 0.1523, 0.6479], ["O", 0.9715, 0.993, 0.9587], ["O", 0.154, 0.3334, 0.648], ["O", 0.5367, 0.2788, 0.8553], ["O", 0.7631, 0.5572, 0.8208], ["O", 0.3754, 0.8626, 0.7766], ["O", 0.05, 0.1107, 0.7125], ["O", 0.3497, 0.2889, 0.9038], ["Y", 0.8195, 0.3574, 0.9393], ["O", 0.3236, 0.6848, 0.6488], ["Y", 0.9936, 0.7289, 0.6707], ["Y", 0.4414, 0.919, 0.8271], ["O", 0.7672, 0.4713, 0.7611], ["O", 0.0, 0.9416, 0.8168], ["O", 0.3196, 0.3268, 0.6918], ["O", 0.4978, 0.464, 0.748], ["O", 0.8546, 0.2431, 0.9059], ["Y", 0.0292, 0.7579, 0.9277], ["Si", 0.6487, 0.6412, 0.6572], ["Si", 0.6454, 0.1498, 0.7163], ["O", 0.5129, 0.5325, 0.9627], ["O", 0.6233, 0.5832, 0.6895], ["O", 0.1051, 0.6915, 0.7563], ["O", 0.3646, 0.6687, 0.9612], ["O", 0.9884, 0.5519, 0.6438], ["O", 0.3463, 0.1789, 0.6454], ["Y", 0.8807, 0.355, 0.6674], ["O", 0.3165, 0.1315, 0.7539], ["Y", 0.1535, 0.1408, 0.9339], ["O", 0.7561, 0.0683, 0.8561], ["Y", 0.1913, 0.519, 0.9303], ["Y", 0.7999, 0.0364, 0.9297], ["Y", 0.2193, 0.6426, 0.7896], ["O", 0.6817, 0.3389, 0.6471], ["O", 0.3428, 0.1828, 0.9604], ["O", 0.9357, 0.6541, 0.886], ["O", 0.9885, 0.2084, 0.8191]]}, "definitions": "The barrier for holes is the channel's valence edge less the insulator's, and that for electrons is the insulator's conduction edge less the channel's. By our own rule, the glass's valence edge passes over one filled level for every 20 anions, which in oxides usually puts it 0.2 to 0.7 eV under the highest, and with nitrogen can put it further. Its conduction edge passes over up to as many empty levels that are spread over fewer than ten atoms.", "run_times": ["r²SCAN and HSE06 on the channel's crystal (4 atoms): 11 s on 16 vCPUs (Intel Xeon).", "melt, quench and vibrations of the glass with PET-MAD, 6 runs (104 atoms): 2,905 to 3,006 s each on 4 vCPUs (AMD EPYC).", "r²SCAN relaxation of the glass in the DFT code, 6 runs (104 atoms): 149 to 583 s each on 16 vCPUs (AMD EPYC, Intel Xeon).", "levels of the glass in the DFT code, once with HSE06 and twice with dielectric-dependent PBE0, 6 runs (104 atoms): 224 to 432 s each on 16 vCPUs (AMD EPYC, Intel Xeon).", "melt and quench of the insulator on the channel with PET-MAD, 10 runs (281 atoms): 1,035 to 2,093 s each on 16 vCPUs (AMD EPYC).", "r²SCAN relaxation of the stack in the DFT code, 10 runs (371 atoms): 319 to 1,442 s each on 16 vCPUs (AMD EPYC, Intel Xeon)."]}